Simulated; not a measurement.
{"property": "core-level binding energies and their shifts (XPS)", "surface": "dried amorphous SiO₂, with strained, exposed Si and 1.4 free OH per nm²", "species": "Si(nPr)(OMe)3 (trimethoxy(propyl)silane), adsorbed whole. Its Si is bonded to 1 O of the surface; 2 of its O are each bonded to 1 Si of the surface.", "structure_from": "r²SCAN+rVV10 in our DFT code relaxed it, after a search with a learned potential. It's the lowest structure found in which the adsorbate stays whole, and its reactions, which may lead lower, weren't searched for.", "series": ["Core levels after adsorption of Si(nPr)(OMe)3 on amorphous SiO₂, changing how the surface is ended"], "slab": "The slab was cut from a glass that the learned potential PET-MAD-S 1.6 quenched from the melt, and that r²SCAN+rVV10 relaxed to zero stress. Its lower part is held, and the cut bonds there are capped with H or OH. That potential chose which silanols to condense, and annealed the top, and r²SCAN+rVV10 then chose among several forms. Here its cell has 61 O, 30 Si, 24 H and 6 C in all, on 1.45 nm², which makes 0.69 of the added species per nm². This is one patch of 1.5 nm² of one glass, whose sites differ from each other and from other patches'. It has strained small rings, and hollows about 5 Å deep. Its two silanols are a vicinal pair, with no hydrogen bond. One top Si is strongly flattened, and may be unusually reactive. The clean face is metastable, as a rearranged form of a slab of 95 atoms lies about 2.4 eV lower in r²SCAN+rVV10.", "definition": "A binding energy is the energy that takes one electron out of that atom's core shell, with the other electrons relaxed and the nuclei held, as in the main line of an X-ray photoelectron spectrum (XPS). It counts from the clean face's vacuum level, with the substrate's own lines held where they are on the clean face, as spectra are aligned in practice. A measured spectrum counts from the sample's Fermi level, and so lies several eV lower, so it's the distances between the lines here, the substrate's included, that compare with one. A shift is this line less the other, so that a positive one is a higher binding energy. Its initial-state part is the change in the depth of the shell's Kohn–Sham level without a hole, and its final-state part is the rest, which is negative where the hole is better screened. Satellites, multiplets and vibrations are left out.", "method": "Plane-wave PAW DFT in VASP 6.6.1, in r²SCAN, HSE06 and PBEsol, all on that one structure, with a cutoff of 450 eV, real-space projectors, Gaussian smearing of 0.05 eV, the Γ point, and the Coulomb kernel cut off across the vacuum. The PAW files are O, Si_GW, H and C. Each energy is the difference of two self-consistent total energies, with and without the hole (ΔSCF). The hole is spherical and has no spin, and the rest of the core is frozen. The runs have no spin. The electron leaves the slab. Our own classical correction turns the thin slab, with a hole in every cell, into a thick solid with one hole. It treats the hole as a charge in a layered dielectric (after Komsa and Pasquarello, Phys. Rev. Lett. 110, 095505, 2013), whose permittivity is the slab's own answer to a field in r²SCAN. With a hole the bands' fillings are held, with few or no empty bands, so VASP's warnings of too few bands and of their order are expected. The energy is minimised until a step gains under 3 meV, or for at most 16 steps (twice, if those still gain over 30), in PBEsol from the ground state's orbitals, and then in each other functional from the last one's. That aims at the state which grows out of the ground state, though where the hole pulls an empty level down, electrons can drift into it. Charges are Bader's, from critic2, and count the hole's own. They're only a rough guide to a shift, since a hole makes its atom's basin swell, and the border between two atoms of one element moves easily. So a species' gain of Bader electrons overstates what the hole draws from the slab, most of all where its atom is bonded to the surface. A bond here is a distance within about 0.4 Å of the sum of two covalent radii.", "scale": "The calculation gives only differences, so each functional is made to match one measured line of each element, which no shift depends on: Si 2p3/2 at 107.1 eV in SiH4 gas (our estimate from the 107.3 eV that Ozaki et al., 2016 give for Si 2p, which we take for the doublet's centre); O 1s at 539.9 eV in H2O gas (as given by Ozaki et al., 2016); C 1s at 290.84 eV in CH4 gas (as given by Wang and Chong, 2025).", "known_errors": "Our lab check was on OH, water and small molecules on oxides, half of them on TiO₂. r²SCAN missed 14 measured shifts between two lines of one element in one sample by 0.30 eV on average, or 11% of their mean size (HSE06 by 0.31 eV and PBEsol by 0.29 eV), and by 1.1 at most, and had the right sign in 14 of the 14 of 0.2 eV or more. It missed 4 distances between lines of unlike elements by 0.34 eV on average, or 0.16% (HSE06 by 0.26 eV and PBEsol by 0.53 eV), and by 0.5 at most. That met our own marks. It had no case like this one, with such a species on this sort of substrate, so these values' errors may be larger. On the molecules by which we chose the PAW files, r²SCAN's shifts differed on average from those of all-electron PySCF, whose whole core relaxes, by 0.18 eV for Si (7%; 6 molecules; 0.11 eV in the final-state part alone), 0.03 eV for O (2%; 8 molecules; 0.05 eV in the final-state part alone) and 0.05 eV for C (1%; 10 molecules; 0.03 eV in the final-state part alone). In tests on a few insulators and semiconductors, a line moved by 0.03 eV on average and 0.16 at most with the holes twice as far apart, at the same coverage (21 holes, in PBEsol); by 0.03 eV on average and 0.10 at most with a thicker slab (9 holes, in PBEsol); by 0.01 eV on average and 0.08 at most with a finer k-mesh (15 holes, in PBEsol); by 0.03 eV on average and 0.13 at most with a cutoff of 600 eV and exact projectors (9 holes, in r²SCAN). Between our thin slabs of one compound, the distance of the substrate's own lines from each other varies by up to about 0.4 eV (0.7 in SrTiO₃). No shift of a surface species from a free molecule was checked against measurements, and such a one also has the error of the face's vacuum level. The lines are for this coverage, and include the field of the species in the other cells. In three PBEsol tests outside metals, a quarter of the coverage moved a line by 0.14 to 0.37 eV, or 14 to 27% of the species' change to the vacuum level. A line also depends on its structure: bonds 0.02 Å shorter moved one molecule's Hf 4f by 0.22 eV.", "substrate": {"about": "Its own lines are of a hole on one atom near the clean slab's middle, which is only 5 Å under its outermost atoms, moved by their initial-state shifts to the mean of that element's atoms there.", "binding_energy_eV": {"Si 2p3/2": {"r²SCAN": 108.81, "HSE06": 108.85, "PBEsol": 108.57}, "O 1s": {"r²SCAN": 538.17, "HSE06": 538.16, "PBEsol": 538.18}}, "standard_deviation_of_those_atoms'_levels_in_r²SCAN_eV": {"Si": 0.18, "O": 0.16}, "electronic_permittivity_in_the_slab's_middle_in_r²SCAN": 2.3, "change_of_the_vacuum_level_from_the_clean_face's_in_r²SCAN_eV": -1.24}, "lines": [{"line": "Si 2p3/2", "atom": "Si1", "which_is": "Si in Si(nPr)(OMe)3, bonded to 3 O and C, and to O of the surface", "atoms_like_it_with_itself": 1, "bond_lengths_ang": {"O": [1.63, 1.85, 1.92], "C": [1.85], "surface O": [1.7]}, "height_over_the_clean_face's_outermost_heavy_atom_ang": 1.0, "binding_energy_eV": {"r²SCAN": 108.65, "HSE06": 108.73, "PBEsol": 108.45}, "shifts": [{"from": "the substrate's own line", "eV": {"r²SCAN": -0.16, "HSE06": -0.12, "PBEsol": -0.12}, "initial-state_part_in_r²SCAN_eV": 0.14, "final-state_part_in_r²SCAN_eV": -0.3}, {"from": "free Si(nPr)(OMe)3's Si bonded to 3 O and C", "eV": {"r²SCAN": 1.52, "HSE06": 1.56, "PBEsol": 1.42}, "initial-state_part_in_r²SCAN_eV": 2.41, "final-state_part_in_r²SCAN_eV": -0.89}], "in_r²SCAN": {"bader_charge_without_and_with_the_hole_e": [3.08, 2.84], "species'_gain_of_bader_electrons_with_the_hole": 0.23, "correction_for_the_hole's_images_already_included_eV": 2.43}}, {"line": "O 1s", "atom": "O2", "which_is": "O in Si(nPr)(OMe)3, bonded to C and Si, and to Si of the surface", "atoms_like_it_with_itself": 1, "bond_lengths_ang": {"C": [1.43], "Si": [1.85], "surface Si": [1.87]}, "height_over_the_clean_face's_outermost_heavy_atom_ang": 0.8, "binding_energy_eV": {"r²SCAN": 539.0, "HSE06": 539.0, "PBEsol": 539.07}, "shifts": [{"from": "the substrate's own line", "eV": {"r²SCAN": 0.83, "HSE06": 0.84, "PBEsol": 0.9}, "initial-state_part_in_r²SCAN_eV": 1.07, "final-state_part_in_r²SCAN_eV": -0.24}, {"from": "free Si(nPr)(OMe)3's O bonded to C and Si", "eV": {"r²SCAN": 1.23, "HSE06": 1.26, "PBEsol": 1.2}, "initial-state_part_in_r²SCAN_eV": 2.25, "final-state_part_in_r²SCAN_eV": -1.02}], "in_r²SCAN": {"bader_charge_without_and_with_the_hole_e": [-1.42, -0.83], "species'_gain_of_bader_electrons_with_the_hole": 0.15, "correction_for_the_hole's_images_already_included_eV": 2.42}}, {"line": "O 1s", "atom": "O3", "which_is": "O in Si(nPr)(OMe)3, bonded to C and Si, and to Si of the surface", "atoms_like_it_with_itself": 1, "bond_lengths_ang": {"C": [1.44], "Si": [1.92], "surface Si": [1.75]}, "height_over_the_clean_face's_outermost_heavy_atom_ang": 0.2, "binding_energy_eV": {"r²SCAN": 539.43, "HSE06": 539.43, "PBEsol": 539.48}, "shifts": [{"from": "the substrate's own line", "eV": {"r²SCAN": 1.26, "HSE06": 1.27, "PBEsol": 1.31}, "initial-state_part_in_r²SCAN_eV": 1.5, "final-state_part_in_r²SCAN_eV": -0.24}, {"from": "free Si(nPr)(OMe)3's O bonded to C and Si (the one at 537.85 eV in r²SCAN, 1.42 and 1.64 Å from its heavy neighbours)", "eV": {"r²SCAN": 1.58, "HSE06": 1.62, "PBEsol": 1.54}, "initial-state_part_in_r²SCAN_eV": 2.6, "final-state_part_in_r²SCAN_eV": -1.02}], "in_r²SCAN": {"bader_charge_without_and_with_the_hole_e": [-1.42, -0.82], "species'_gain_of_bader_electrons_with_the_hole": 0.14, "correction_for_the_hole's_images_already_included_eV": 2.37}}, {"line": "C 1s", "atom": "C4", "which_is": "C in Si(nPr)(OMe)3, bonded to 3 H and O", "atoms_like_it_with_itself": 3, "bond_lengths_ang": {"H": [1.09, 1.09, 1.09], "O": [1.44]}, "height_over_the_clean_face's_outermost_heavy_atom_ang": 0.9, "binding_energy_eV": {"r²SCAN": 292.85, "HSE06": 292.9, "PBEsol": 292.74}, "shifts": [{"from": "free Si(nPr)(OMe)3's C bonded to 3 H and O (the mean of 3 such atoms, at 292.16 eV in r²SCAN, which lie from 292.09 to 292.29)", "eV": {"r²SCAN": 0.69, "HSE06": 0.71, "PBEsol": 0.64}, "initial-state_part_in_r²SCAN_eV": 1.45, "final-state_part_in_r²SCAN_eV": -0.76}], "in_r²SCAN": {"bader_charge_without_and_with_the_hole_e": [0.41, -0.59], "species'_gain_of_bader_electrons_with_the_hole": 0.1, "range_of_the_like_atoms'_initial-state_shifts_from_this_one_eV": [-0.28, 0.13], "correction_for_the_hole's_images_already_included_eV": 2.41}}, {"line": "O 1s", "atom": "O5", "which_is": "O in Si(nPr)(OMe)3, bonded to C and Si", "atoms_like_it_with_itself": 1, "bond_lengths_ang": {"C": [1.42], "Si": [1.63]}, "height_over_the_clean_face's_outermost_heavy_atom_ang": 1.5, "binding_energy_eV": {"r²SCAN": 538.45, "HSE06": 538.44, "PBEsol": 538.49}, "shifts": [{"from": "the substrate's own line", "eV": {"r²SCAN": 0.28, "HSE06": 0.28, "PBEsol": 0.32}, "initial-state_part_in_r²SCAN_eV": 0.25, "final-state_part_in_r²SCAN_eV": 0.03}, {"from": "free Si(nPr)(OMe)3's O bonded to C and Si", "eV": {"r²SCAN": 0.7, "HSE06": 0.72, "PBEsol": 0.64}, "initial-state_part_in_r²SCAN_eV": 1.44, "final-state_part_in_r²SCAN_eV": -0.74}], "in_r²SCAN": {"bader_charge_without_and_with_the_hole_e": [-1.39, -0.78], "species'_gain_of_bader_electrons_with_the_hole": 0.1, "correction_for_the_hole's_images_already_included_eV": 2.48}}, {"line": "C 1s", "atom": "C6", "which_is": "C in Si(nPr)(OMe)3, bonded to 2 H, C and Si", "atoms_like_it_with_itself": 1, "bond_lengths_ang": {"H": [1.1, 1.1], "C": [1.53], "Si": [1.85]}, "height_over_the_clean_face's_outermost_heavy_atom_ang": 2.2, "binding_energy_eV": {"r²SCAN": 290.7, "HSE06": 290.77, "PBEsol": 290.76}, "shifts": [{"from": "free Si(nPr)(OMe)3's C bonded to 2 H, C and Si", "eV": {"r²SCAN": 0.92, "HSE06": 0.94, "PBEsol": 0.86}, "initial-state_part_in_r²SCAN_eV": 1.58, "final-state_part_in_r²SCAN_eV": -0.66}], "in_r²SCAN": {"bader_charge_without_and_with_the_hole_e": [-0.62, -1.36], "species'_gain_of_bader_electrons_with_the_hole": 0.1, "correction_for_the_hole's_images_already_included_eV": 2.52}}, {"line": "C 1s", "atom": "C7", "which_is": "C in Si(nPr)(OMe)3, bonded to 2 H and 2 C", "atoms_like_it_with_itself": 1, "bond_lengths_ang": {"H": [1.1, 1.1], "C": [1.52, 1.53]}, "height_over_the_clean_face's_outermost_heavy_atom_ang": 1.7, "binding_energy_eV": {"r²SCAN": 291.28, "HSE06": 291.32, "PBEsol": 291.29}, "shifts": [{"from": "free Si(nPr)(OMe)3's C bonded to 2 H and 2 C", "eV": {"r²SCAN": 0.71, "HSE06": 0.72, "PBEsol": 0.65}, "initial-state_part_in_r²SCAN_eV": 1.38, "final-state_part_in_r²SCAN_eV": -0.67}], "in_r²SCAN": {"bader_charge_without_and_with_the_hole_e": [0.07, -1.03], "species'_gain_of_bader_electrons_with_the_hole": 0.07, "correction_for_the_hole's_images_already_included_eV": 2.51}}, {"line": "C 1s", "atom": "C8", "which_is": "C in Si(nPr)(OMe)3, bonded to 3 H and C", "atoms_like_it_with_itself": 1, "bond_lengths_ang": {"H": [1.09, 1.09, 1.09], "C": [1.52]}, "height_over_the_clean_face's_outermost_heavy_atom_ang": 2.8, "binding_energy_eV": {"r²SCAN": 291.01, "HSE06": 291.04, "PBEsol": 290.99}, "shifts": [{"from": "free Si(nPr)(OMe)3's C bonded to 3 H and C", "eV": {"r²SCAN": 0.58, "HSE06": 0.6, "PBEsol": 0.54}, "initial-state_part_in_r²SCAN_eV": 1.13, "final-state_part_in_r²SCAN_eV": -0.55}], "in_r²SCAN": {"bader_charge_without_and_with_the_hole_e": [0.03, -1.1], "species'_gain_of_bader_electrons_with_the_hole": 0.07, "correction_for_the_hole's_images_already_included_eV": 2.6}}, {"line": "Si 2p3/2", "atom": "Si9", "which_is": "surface Si bonded to 4 O, and to O of the species", "atoms_like_it_with_itself": 2, "bond_lengths_ang": {"O": [1.66, 1.7, 1.7, 1.74], "species O": [1.87]}, "height_over_the_clean_face's_outermost_heavy_atom_ang": -1.0, "binding_energy_eV": {"r²SCAN": 109.41, "HSE06": 109.48, "PBEsol": 109.14}, "shifts": [{"from": "the substrate's own line", "eV": {"r²SCAN": 0.6, "HSE06": 0.63, "PBEsol": 0.57}, "initial-state_part_in_r²SCAN_eV": 0.84, "final-state_part_in_r²SCAN_eV": -0.24}], "in_r²SCAN": {"bader_charge_without_and_with_the_hole_e": [3.23, 3.36], "range_of_the_like_atoms'_initial-state_shifts_from_this_one_eV": [0.0, 0.13], "correction_for_the_hole's_images_already_included_eV": 2.29}}, {"line": "O 1s", "atom": "O10", "which_is": "surface O bonded to 2 Si, and to Si of the species", "atoms_like_it_with_itself": 1, "bond_lengths_ang": {"Si": [1.7, 1.97], "species Si": [1.7]}, "height_over_the_clean_face's_outermost_heavy_atom_ang": -0.7, "binding_energy_eV": {"r²SCAN": 538.36, "HSE06": 538.36, "PBEsol": 538.39}, "shifts": [{"from": "the substrate's own line", "eV": {"r²SCAN": 0.19, "HSE06": 0.2, "PBEsol": 0.22}, "initial-state_part_in_r²SCAN_eV": 0.55, "final-state_part_in_r²SCAN_eV": -0.36}], "in_r²SCAN": {"bader_charge_without_and_with_the_hole_e": [-1.62, -0.95], "correction_for_the_hole's_images_already_included_eV": 2.33}}], "agreement_of_the_functionals": {"shifts_whose_sign_they_agree_on": 14, "shifts_whose_sign_they_disagree_on": 0, "their_mean_span": "0.07 eV, or 8% of the shifts' mean size"}, "clean_face's_top_atoms'_binding_energies_in_r²SCAN_eV": ["O bonded to H and Si, 0.3 Å deep: 538.64", "Si bonded to 4 O, 1.1 Å deep: 109.34", "O bonded to 2 Si, 1.6 Å deep: 537.91"], "structure": {"about": "In Å, with z along the outward normal. The atoms with lines are numbered, and the rest of the species and the slab's nearest atoms follow.", "cell_ang": [[12.048, 0.0, 0.0], [-0.184, 12.041, 0.0], [0.0, 0.0, 24.0]], "atoms": ["Si1 0.00 0.00 0.00", "O2 -1.39 1.21 -0.11", "O3 1.33 -1.18 -0.73", "C4 1.75 -2.40 -0.08", "O5 -0.87 -1.28 0.51", "C6 1.07 0.78 1.29", "C7 2.04 1.85 0.77", "C8 2.89 2.46 1.88", "Si9 -1.24 1.39 -1.97", "O10 0.13 0.45 -1.63", "H 3.56 3.22 1.49", "H 2.25 2.93 2.63", "H 3.48 1.69 2.37", "H 1.47 2.64 0.25", "H 2.69 1.39 0.01", "H 1.64 -0.01 1.78", "H 0.44 1.21 2.07", "H 1.75 -2.22 0.99", "H 2.75 -2.65 -0.43", "H 1.06 -3.21 -0.31", "C -2.15 -1.27 1.13", "H -2.10 -0.83 2.13", "H -2.87 -0.72 0.52", "H -2.47 -2.31 1.22", "C -1.77 2.22 0.82", "H -1.98 1.75 1.78", "H -0.99 2.97 0.92", "H -2.68 2.71 0.46", "O -1.49 1.72 -3.57", "O -0.68 2.96 -1.65", "O -2.38 0.08 -2.05", "Si 0.95 -1.14 -2.43", "H 3.30 3.05 -1.01", "O 1.71 0.00 -3.37", "O -0.60 -1.80 -2.45", "O 1.97 -2.41 -2.88", "O 3.66 3.94 -1.00", "O 1.28 4.85 -1.74", "Si -0.87 1.19 -4.95", "O -3.44 -2.39 -1.96", "Si -2.22 -1.44 -2.59", "Si -0.25 4.44 -2.17", "O 3.62 6.47 -1.50", "O -0.54 -0.39 -4.86", "O -1.24 5.50 -1.43", "Si 2.88 5.04 -1.93", "Si 3.11 -2.81 -3.97"]}, "run_times": ["the ground state of a slab in VASP, in PBEsol and then r²SCAN and then HSE06, with its answer to a field (121 atoms): 1,042 s on 16 vCPUs (AMD EPYC).", "a core hole of a slab in VASP, in PBEsol and then r²SCAN and then HSE06, 10 runs (121 atoms): 480 to 905 s each on 16 vCPUs (AMD EPYC, Intel Xeon)."]}